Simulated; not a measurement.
{"formula": "K4PdPtAs2", "space_group": "C2/m", "property": "magnetic ground state among collinear orders", "method": {"name": "r²SCAN+rVV10", "program": "dft", "known_error": "On metals with no moment on V to Ni or in an f shell in our tests, it told rightly whether a magnet has a net moment or is an antiferromagnet in 4 of 7, gave moments to 7 of 18 that have no magnetic order, and made weak magnets' moments several times too large. Its competing phases and elements may have used any of our builds. Put on one zero, their energies agreed within 0.13 meV per atom in nine of ten, but about one magnetic run in fifty ended in another state."}, "notes": ["The moments are spins alone, and a site's is that within a sphere whose radius is about 0.4 of its atom's shortest bond.", "The values with spin–orbit coupling rest on a further run, with no atom moved and the spins started along c. All the others leave it out.", "r²SCAN+rVV10 can give a metal moments that are too large, or that the real one lacks, and can choose the wrong order."], "caution": "Some of these results are doubtful; see the notes after them.", "values": {"magnetic_order": "ferromagnetic", "kind_of_order_is_decided_in_this_method": false, "net_moment_μB_per_formula_unit": 1.04, "magnetisation_T": 0.056, "site_moments_μB": {"Pd": 0.1, "Pt": 0.22, "As": 0.11}, "spin_polarisation_at_fermi_level_percent": -41, "with_spin_orbit": {"sizes_of_spin_moments_μB": {"Pt": 0.19}, "net_spin_moment_μB_per_formula_unit": 0.92}, "without_it_on_the_same_k_points": {"sizes_of_spin_moments_μB": {"Pt": 0.2}, "net_spin_moment_μB_per_formula_unit": 0.99}, "list_of_orders": [{"order": "parallel spins", "energy_meV_per_magnetic_atom": 0}, {"order": "spins opposed in none of the Pt–Pt pairs at 5.74 Å and half at 6.21 Å", "energy_meV_per_magnetic_atom": 3.6}, {"order": "spins opposed in half of the Pt–Pt pairs at 5.74 Å and half at 6.21 Å", "energy_meV_per_magnetic_atom": 6.9}, {"order": "spins opposed in none of the Pt–Pt pairs at 5.74 Å and all at 6.21 Å", "energy_meV_per_magnetic_atom": 8.3}, {"order": "spins opposed in all of the Pt–Pt pairs at 5.74 Å and none at 6.21 Å", "energy_meV_per_magnetic_atom": 10.2}]}, "structure": {"cell": {"a": 7.637, "b": 9.806, "c": 5.744, "beta": 90.71}, "sites": [["K", "8j", 0.1524, 0.328, 0.7489], ["Pd", "2a", 0, 0, 0], ["Pt", "2c", 0, 0, 0.5], ["As", "4i", 0.2564, 0, 0.7469]], "relaxed_in": "r²SCAN+rVV10", "starting_structure": "a calculated one from the Open Quantum Materials Database"}, "ground_state": {"method": "r²SCAN+rVV10", "program": "dft", "energy_above_hull_meV_per_atom": 0}, "notes_on_the_results": {"notes": ["By their coarse meshes of k-points, the list's energies can be several meV off.", "The polarisation is averaged over about 0.1 eV, and is negative since it favours the minority spin.", "The magnetic order is undecided, since the lowest states are too close to rank with confidence. One of them has opposed spins and no net moment, and the values are for another.", "This is the lowest state found from eight collinear starts. The list's distances and energies, per Pt, are from rougher runs with fewer k-points, on the structure relaxed from parallel spins. With the full k-points, and relaxed only where that promised a gain, the best other state lies 2.5 meV per Pt higher. Most of the moment lies outside the spheres of the atoms that count as magnetic, so these energies aren't couplings between those atoms' spins. The list leaves out further states, from +14.6 up."]}}